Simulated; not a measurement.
{"formula": "Ni3Al", "space_group": "Pm-3m", "property": "plasma frequency and Fermi velocity", "method": {"name": "r²SCAN", "program": "The DFT code and BoltzTraP2 26.3.1", "known_error": "In our tests on 28 metals, its plasma frequencies missed the measured ones by 13% in the median and were mostly too high, most of all in the magnets Fe and FeSn, at 1.7 and 2.6 times the measured."}, "notes": ["BoltzTraP2 interpolated the bands from 168 irreducible k-points. The sums over the Fermi surface are at 300 K, without spin–orbit coupling. The plasma frequency is Drude's, unscreened. All electrons are taken to have one mean free path λ, which isn't calculated. Correlations that make electrons heavier are left out.", "These are the figures of the magnetic order that is given, and can change much with that order.", "The remaining notes are on the crystal's structure and ground state.", "r²SCAN can give a metal moments that are too large, or that the real one lacks, and can choose the wrong order."], "structure": {"cell": {"a": 3.526}, "sites": [["Ni", "3c", 0, 0.5, 0.5], ["Al", "1a", 0, 0, 0]], "relaxed_in": "r²SCAN", "starting_structure": "a calculated one from the Materials Project"}, "values": {"plasma_frequency_eV": 4.49, "rms_fermi_velocity_1e5_m_per_s": 4.17, "resistivity_times_mean_free_path_1e-16_ohm_m2": 11.6, "spin_polarisation_of_current_percent": 4}, "ground_state": {"method": "r²SCAN", "program": "dft", "energy_above_hull_meV_per_atom": 0, "magnetic_order": "ferromagnetic"}, "notes_on_the_results": {"notes": ["The mean plasma frequency is 3.24 eV for the majority spin and 3.12 eV for the minority spin, which add in squares. In these sums the two spins have 0.10 and 0.39 states per eV and atom, with root-mean-square velocities of 6.67 and 3.24 × 10⁵ m/s. With one relaxation time, the current's spin polarisation is 4%, in favour of the majority spin."]}, "run_times": {"this_property": ["r²SCAN single point with band energies, 3 runs (4 atoms, 4,394 k-points, spin-polarised): from 21 s (bands at 320 k-points) to 26 s (bands at 168 k-points) on 4 vCPUs (AMD EPYC), summing to 72 s.", "BoltzTraP2, band interpolation and Boltzmann transport, 2 runs (4 atoms, 13 bands): 14 s (168 irreducible k-points) and 16 s (84 irreducible k-points) on 4 vCPUs (AMD EPYC).", "Together these used 6.8 vCPU-minutes."]}}